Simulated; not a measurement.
{"formula": "Sc2Mo3O12", "space_group": "Pbcn", "property": "point defect", "of": {"defect": "N on O's site", "site": ["O", "8d", 0.0275, 0.3231, 0.4225]}, "method": {"name": "r²SCAN supercell at one k-point, searched from several starting structures in PBEsol, corrected for its size, and set against HSE06's band edges", "program": "VASP 6.6.1, with our DFT code for the band edges and the permittivity, and pydefect 0.10.1 for the correction", "known_error": "Twenty-four acceptors' levels were 0.26 eV from measured ones on average, and mostly too deep; formation energies were 0.5 eV off for Schottky and Frenkel pairs, nearly all in halides, and a like calculation of neutral oxygen vacancies was 0.8 eV off."}, "notes": ["The remaining notes are on the crystal's structure and ground state.", "In a wide-gap oxide of Ti, V, Nb, Ta, Mo or W, the gap in r²SCAN is typically 0 to 15% below the measured edge of absorption, by our tests."], "caution": "Some of these results are doubtful; see the notes after them.", "structure": {"cell": {"a": 13.296, "b": 9.591, "c": 9.686}, "sites": [["Sc", "8d", 0.119, 0.2492, 0.0349], ["Mo", "4c", 0, 0.9753, 0.25], ["Mo", "8d", 0.1447, 0.3968, 0.3804], ["O", "8d", 0.0275, 0.3231, 0.4225], ["O", "8d", 0.0592, 0.13, 0.8749], ["O", "8d", 0.0909, 0.0824, 0.1706], ["O", "8d", 0.1402, 0.4216, 0.9074], ["O", "8d", 0.1709, 0.3638, 0.2049], ["O", "8d", 0.2386, 0.3226, 0.4859]], "relaxed_in": "r²SCAN", "starting_structure": "a calculated one from the Materials Project"}, "values": {"host_band_gap_eV": 5.14, "stable_charges": null, "transition_levels": [{"charges": "+3/+2", "above_valence_band_eV": null, "below_conduction_band_eV": null}, {"charges": "+2/+1", "above_valence_band_eV": null, "below_conduction_band_eV": null}, {"charges": "+1/0", "above_valence_band_eV": null, "below_conduction_band_eV": null}, {"charges": "0/-1", "above_valence_band_eV": 2.4, "below_conduction_band_eV": 2.74}], "formation_energy_with_fermi_level_at_valence_band_top_eV": {"+3": null, "+2": null, "+1": null, "0": 3.69, "-1": 6.09}, "formation_energy_with_fermi_level_in_mid_gap_eV": 3.52, "growth_for_these_energies": {"favours_the_defect": "most", "chemical_potentials_from_elements_at_0_K_eV": {"N": -1.03, "O": -2.36}, "in_equilibrium_with": ["N₂ gas at 1000 K and 1 bar", "solid MoO₂ from the Materials Project", "solid Sc₂O₃ from the Materials Project"]}, "unpaired_electrons": {"+3": null, "+2": null, "+1": 0, "0": 1, "-1": 0}, "capture_of_a_carrier": {"charge_before": 0, "captures": "electron", "zero_phonon_line_eV": 2.74, "relaxation_energy_eV": 1.07, "mean_phonon_energy_meV": 79, "huang_rhys_factor": 13.4, "classical_barrier_to_nonradiative_capture_eV": 0.66, "emission_peak_if_radiative_eV": 1.68, "emission_width_at_300_K_eV": 0.72}}, "ground_state": {"method": "r²SCAN", "program": "our DFT code", "energy_above_hull_meV_per_atom": 0, "magnetic_order": "none"}, "notes_on_the_results": {"notes": ["Charges from +3 to −1 were calculated, in a supercell of 68 atoms whose images lie 9.6 Å apart. There, at one mean-value k-point, away from Γ, VASP relaxed 23 defect structures with PBEsol, and then, with r²SCAN, the best at each charge that the defect held. A relaxation stops, often at its first step in the second functional, once it is predicted to gain under 4 meV more in the first or 8 meV in the second, and that gain is counted. One that runs out of steps may have up to 50 meV left. The size correction (after Kumagai and Oba) uses a static permittivity of 8.4 to 9.1 by axis. Of three sites it is on the one that is lowest at a charge of −1, by 0.05 and 0.06 eV in PBEsol. Its other charges were started only there, and on another site its levels may differ. Of the six sites that O has, only three were calculated.", "Aligned by the mean electrostatic potential, HSE06's valence-band top lies 0.69 eV below r²SCAN's, and its conduction-band bottom 0.40 eV above r²SCAN's, whose gap is 4.06 eV with the supercell's settings. Unless it is said below, a deep level stays put while those edges move, so its depth changes by that edge's shift.", "At a charge of −1, it has 1 Mo at 1.72 Å and 1 Sc at 2.10 Å, where O had 1 Mo at 1.76 Å and 1 Sc at 2.11 Å. At a charge of 0, with one unpaired electron and 62% of the atoms' spin on one N, it has 1 Mo at 1.82 Å and 1 Sc at 2.21 Å, where O had 1 Mo at 1.76 Å and 1 Sc at 2.11 Å. At a charge of +2, with one unpaired electron and 87% of the atoms' spin on one N and one O, it has 1 O at 1.35 Å, where O had 1 Mo at 1.76 Å and 1 Sc at 2.11 Å (of which 1 Sc is now 5.14 Å away and 1 Mo is now 1.96 Å away), and lies 3.1 Å off the site, and one O atom has moved 1.5 Å away from the defect's site. At a charge of +3, it has 1 O at 1.23 Å, where O had 1 Mo at 1.76 Å and 1 Sc at 2.11 Å (of which 1 Sc is now 5.04 Å away and 1 Mo is now 2.06 Å away), and lies 3.0 Å off the site, and one Mo atom has moved 1.3 Å away from the defect's site.", "At a charge of 0 the defect can capture an electron from the conduction-band bottom, which frees 2.74 eV. The atoms then move, by 2.0 amu^½ Å in mass-weighted distance, and give 1.07 eV to phonons, so the emission peaks at 1.68 eV. Of that relaxation, 0.34 eV is the correction for the cell's size, mostly for the ions' polarisation beyond it. The motion and its forces are only those within the cell. By the forces that set off that motion, the phonons' mean energy is 79 meV, and so the Huang–Rhys factor is 13. That makes the band 0.68 eV wide at half its height in the cold, and 0.72 eV at 300 K. The two states' parabolas cross 0.66 eV up, which is the classical barrier to capture without light. Any error in HSE06's gap passes into these energies. Stiff modes rule the phonons' mean energy, so the Huang–Rhys factor is a lower bound. The electron is taken from its band's edge, though by this method it first traps itself in this crystal, by 0.59 eV, which would lower the zero-phonon line by as much. In our tests in GaN, this method's emission peaks were 0.15 to 0.9 eV too low.", "Where this defect's charge is +3, +2 or +1, an atom has left its site, or a carrier lies some way off, so the defect has no clear centre. The size correction's point charge is then put at whichever of several places, among the defect's parts, makes the correction largest. One point charge describes so extended a defect only roughly, so those energies and their levels are less sure.", "The closed shell at a charge of +1 came out unstable beside a stable open one, from whose structure it wasn't started. So a lower form or spin of it may have been missed, and its energy and levels aren't settled.", "These numbers aren't settled, and are only for information. With the Fermi level at the valence-band top, the formation energy came out at 2.18 eV at a charge of +1.", "N₂ and O₂ are taken as no richer than at 1000 K and 1 bar, and all else is at 0 K. With the Fermi level near enough to the valence-band top its energy may be below zero, and if so it would form until it had pushed the Fermi level back.", "By this method, the last hole at a charge of +3 is bound hardly more deeply, if at all, than one that traps itself in the perfect crystal, which gains 0.63 eV with its self-interaction avoided. So it may belong or pass to the host, and that charge may not be stable. Its structure at a charge of +1 isn't described here, and may differ by bonds that are broken or made. At a charge of +2 and +3 it has moved so far that it is really an interstitial beside a vacancy. Only the nearest neighbours are listed, so longer bonds may be left out. In such a compound of Mo, HSE06's gap may be too wide as well as too narrow, and the levels' depths err with it. The edges' error also passes into the formation energies of charged states, and of those with a shallow or localised carrier.", "At one or more charges, the potentials at the distant atoms, on which the correction for the supercell's size is aligned, disagree among themselves. So that correction is unusually uncertain there, and the values that it's likeliest to spoil aren't given.", "With two or more holes, this defect may have a lower structure than the search found, since the atoms around it can then bond or move in more ways than were tried. So the values that this is likeliest to change aren't given, and the others are for the structures that were found."]}, "run_times": {"this_property": ["Our DFT code, r²SCAN single point (68 atoms, 8 k-points): 30 s on 4 vCPUs (Intel Xeon 6975P-C).", "Our DFT code, HSE06 single point with band energies (68 atoms, 4 k-points, bands at 4 k-points): 8.2 min on 32 vCPUs (AMD EPYC).", "Our DFT code, r²SCAN single point with band energies (68 atoms, 3×3×3 k-mesh, bands at 4 k-points): 43 s on 4 vCPUs (AMD EPYC 9R45).", "Our DFT code, r²SCAN DFPT Γ-point phonons, permittivity and Born charges with their ground state (68 atoms, 8 k-points, further k-points of its own for the field's response): 12 s on one H100 GPU.", "pydefect, finite-size charge corrections, 26 runs: 2 to 3 s each on 4 vCPUs (AMD EPYC), summing to 61 s.", "Its runs, timed or not, include those on the perfect crystal, and any on an element, but not those behind its hull of competing phases."]}}